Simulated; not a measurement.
{"formula": "Ba2CeMnS5", "space_group": "Cmc2_1", "property": "refractive index and optical absorption", "method": {"name": "r²SCAN+rVV10 by independent particles, moved to HSE06's gap, without excitons, local fields, phonons or spin–orbit coupling", "program": "dft", "known_error": "We have no test on magnets, and in our tests on 54 other crystals with direct gaps over 1.2 eV, it missed the refractive index measured below the gap by 3% on average."}, "notes": ["HSE06 can hold up moments and open a false gap in a compound that is really a metal, as many with one d electron or a mixed valence are.", "The onsets share the error of HSE06's gap. In our tests on eight chalcogenides of divalent manganese, HSE06 missed the measured gap by 0.3 eV on average, and was about 1 eV too narrow in the one oxide.", "The remaining notes are on the crystal's structure and ground state.", "r²SCAN leaves the 4f electron of trivalent Ce at the Fermi level, which can make an insulator a metal. A partly filled 4f shell has several states in r²SCAN, and a calculation can end in one that is up to 0.1 eV per atom above the lowest.", "Without a U, the gap in r²SCAN+rVV10 of a compound with moments on an open d shell can be several times too narrow.", "r²SCAN+rVV10 can choose the wrong magnetic order, or give one to a crystal that really has none."], "caution": "Some of these results are doubtful; see the notes after them.", "structure": {"cell": {"a": 4.199, "b": 17.724, "c": 12.721}, "sites": [["Ba", "4a", 0, 0.1096, 0], ["Ba", "4a", 0, 0.1249, 0.366], ["Ce", "4a", 0, 0.2037, 0.667], ["Mn", "4a", 0, 0.447, 0.2472], ["S", "4a", 0, 0.049, 0.6552], ["S", "4a", 0, 0.2916, 0.0274], ["S", "4a", 0, 0.313, 0.3101], ["S", "4a", 0, 0.3523, 0.6807], ["S", "4a", 0, 0.4971, 0.912]], "relaxed_in": "r²SCAN+rVV10", "starting_structure": "a calculated one from the Alexandria database"}, "values": {"refractive_index_at_long_wavelengths": 2.46, "electronic_permittivity": 6.03, "refractive_index_at_589_nm": 2.64, "refractive_index_at_589_nm_by_polarisation": {"along a": 2.65, "along b": 2.74, "along c": 2.55}, "birefringence_at_long_wavelengths": 0.197, "birefringence_at_589_nm": 0.198, "abbe_number": null, "onset_of_direct_absorption_at_1_per_μm_eV": 1.58, "onset_above_band_gap_eV": 0.07, "onset_of_direct_absorption_at_10_per_μm_eV": 2.04, "direct_absorption_at_589_nm_per_μm": 13, "efficiency_of_an_ideal_solar_cell_0.5_μm_thick_by_direct_absorption_percent": 28.6}, "ground_state": {"method": "r²SCAN+rVV10", "program": "dft", "energy_above_hull_meV_per_atom": 22, "magnetic_order": "antiferromagnetic"}, "notes_on_the_results": {"notes": ["Every transition is moved up by 0.97 eV, which makes the least direct gap 1.52 eV, as in HSE06. That is also its band gap.", "The transition across r²SCAN+rVV10's least direct gap is forbidden or nearly so: its Kane energy 2|p|²/m is under 0.01 eV. The first transition at that point whose mean Kane energy is 1 eV or more lies 3.06 eV higher.", "The polarisations' onsets lie close together: their spread, from where one reaches 1 per μm to where all do, is 0.04 eV.", "Up to 9 eV, the mean ε₂, smoothed by 0.1 eV, has peaks of 2.4 at 2.1 eV, 3.1 at 3.1 eV, 5.3 at 5.1 eV and 7.5 at 7.9 eV.", "Light of 589 nm lies above the direct gap, so the index there is the real part of a complex one, which we haven't tested and which can change fast with the wavelength. The mean index doesn't rise from 656 nm to 486, where it is 2.83 and 2.50, so it has no Abbe number.", "Sunlight (AM1.5G) offers 28.4 mA/cm² above the band gap of 1.52 eV, of which a film 500 nm thick on a mirror, with no reflection at its front, absorbs 25.5. With only the radiative loss of a perfect absorber with that gap, a film's efficiency would be 28.6%. That is as uncertain as the absorption near the edge.", "The shift exceeds the gap that it corrects, so the strength of the absorption near the edge is uncertain. Where that absorption is strong, the index is uncertain too, even at long wavelengths. In a magnet one shift for all transitions is crude, and those within an ion's own shell, which colour many such crystals, are missing. r²SCAN+rVV10 misplaces the f levels of Ce, so the transitions from or to them are unreliable.", "The remaining notes are on the crystal's structure and ground state.", "Its Ce comes out tetravalent, with no moment, which is doubtful in a compound without N, O, F or Cl: in our tests Ce was trivalent in all 30 such compounds that had a gap and a measured structure, though most of their formulas ask for that. So the real crystal, if it exists, may have moments on Ce, and then a narrower gap or none, whatever the method's usual error."]}, "run_times": {"this_property": ["HSE06 single point with band energies (36 atoms, 6 k-points, bands at 7 k-points, spin-polarised): 21 min on 32 vCPUs (Intel Xeon).", "r²SCAN+rVV10 single point with independent-particle optics, 2 runs (36 atoms, 48 k-points, spin-polarised): 4.0 min (1 k-point for the optics, 162 empty bands) and 2.4 h (278 empty bands, k·p interpolation between the k-points) on 16 vCPUs (Intel Xeon).", "Together these used 50 vCPU-hours."]}}